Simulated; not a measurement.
{"formula": "TaMo3Ga2C2", "space_group": "P3m1", "property": "electric field gradients and quadrupole couplings", "method": {"name": "r²SCAN", "program": "dft", "known_error": "In our tests on 74 crystals, 83 quadrupole couplings of various elements lay typically 10% from the measured ones, and within 25% four times in five, though small ones can be far off."}, "notes": ["The gradients are for atoms at rest. Vzz is the tensor's principal value of largest size. A coupling is the size of eQVzz/h, for the isotope's tabulated quadrupole moment Q (Stone, IAEA, INDC(NDS)-0833, 2021). A site's number counts its element's sites in the structure's order.", "Spin–orbit coupling is left out, which can move the gradients at and beside Ta. In our tests it moved some heavy elements' by next to nothing, and Bi's in Bi₂Se₃ by over half."], "structure": {"cell": {"a": 3.091, "c": 13.057}, "sites": [["Ta", "1a", 0, 0, 0], ["Mo", "1a", 0, 0, 0.3235], ["Mo", "1b", "1/3", "2/3", 0.4986], ["Mo", "1b", "1/3", "2/3", 0.8191], ["Ga", "1a", 0, 0, 0.6582], ["Ga", "1b", "1/3", "2/3", 0.1662], ["C", "1c", "2/3", "1/3", 0.4111], ["C", "1c", "2/3", "1/3", 0.9058]], "relaxed_in": "r²SCAN", "starting_structure": "a calculated one, made by putting other elements into a structure from the Materials Project or the Crystallography Open Database and relaxing it with the learned potential PET-OMat"}, "values": {"sites": {"Ta": {"Vzz_1e21_V_per_m2": 10.6, "asymmetry": 0.0, "isotope": "181Ta", "quadrupole_coupling_size_MHz": 813, "highest_NQR_line_MHz": 174}, "Mo1": {"Vzz_1e21_V_per_m2": 0.65, "asymmetry": 0.0, "isotope": "95Mo", "quadrupole_coupling_size_MHz": 0.347, "highest_NQR_line_MHz": 0.104}, "Mo2": {"Vzz_1e21_V_per_m2": 1.02, "asymmetry": 0.0, "isotope": "95Mo", "quadrupole_coupling_size_MHz": 0.543, "highest_NQR_line_MHz": 0.163}, "Mo3": {"Vzz_1e21_V_per_m2": 0.92, "asymmetry": 0.0, "isotope": "95Mo", "quadrupole_coupling_size_MHz": 0.487, "highest_NQR_line_MHz": 0.146}, "Ga1": {"Vzz_1e21_V_per_m2": -12.5, "asymmetry": 0.0, "Vzz_axis": "along c", "isotope": "69Ga", "quadrupole_coupling_size_MHz": 51.6, "highest_NQR_line_MHz": 25.8}, "Ga2": {"Vzz_1e21_V_per_m2": -11.8, "asymmetry": 0.0, "Vzz_axis": "along c", "isotope": "69Ga", "quadrupole_coupling_size_MHz": 48.8, "highest_NQR_line_MHz": 24.4}, "C1": {"Vzz_1e21_V_per_m2": 0.1, "asymmetry": 0.0}, "C2": {"Vzz_1e21_V_per_m2": 0.09, "asymmetry": 0.0}}}, "ground_state": {"method": "r²SCAN", "program": "dft", "energy_above_hull_meV_per_atom": 69, "magnetic_order": "none"}, "notes_on_the_results": {"notes": ["By Löwdin's projections, Ga1's p orbital along the axis of Vzz holds 0.95 electrons, and the two across it 0.63 each on average; Ga2's p orbital along the axis of Vzz holds 0.96 electrons, and the two across it 0.66 each on average. These counts move charge from anions to cations, so they compare only between sites with like neighbours, and to about 0.03 electron. In our tests such counts followed large changes of a gradient, but not always those of about 10%.", "At Ta, Mo1, Mo2, Mo3, C1 and C2, a coarser mesh of k-points may change the gradient by up to a quarter, or by 0.04 × 10²¹ V/m² where it is small."]}, "run_times": {"this_property": ["r²SCAN single point with electric field gradients (8 atoms, 4,500 k-points): 26 s on 16 vCPUs (AMD EPYC).", "r²SCAN single point with electric field gradients (8 atoms, 1,764 k-points): 62 s on 4 vCPUs (AMD EPYC).", "r²SCAN single point (8 atoms, 972 k-points): 27 s on 4 vCPUs (AMD EPYC).", "Together these used 13 vCPU-minutes."]}}